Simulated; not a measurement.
{"series": "Defects on In's site in InP, at a charge of −2, as scatterers of heat", "what_changes": "the guest", "about": "These values are gathered from the members' own records, and the series may have further members that aren't given here. A pair of members is compared in the methods that have both. The methods disagree on it if two put it in opposite orders, each by more than any stated margin, and it's otherwise too close to tell if one is within that margin. Signs are counted likewise. A percentage is null where the mean size is within the margin. Agreement between methods doesn't show that they're right.", "quantities": [{"quantity": "the thermal resistivity that 1e20 defects per cm³ add at 300 K, in m K/kW", "methods_and_checks": ["Each value is from VASP's force constants in that method, our T-matrix for one defect, and phono3py's Boltzmann equation, with our own sum over the three lowest branches. HSE06 and PBEsol take part of their force constants from r²SCAN, so the three aren't independent. Scattering by free carriers is left out, and for dopants that give them the measured added resistivity is typically four times r²SCAN's. For other impurities r²SCAN's is typically off by a factor of 1.6, either way. Both missed our pass mark of 1.5. Defects nearly always lower the conductivity, so the tally of signs says little here."], "members": [{"member": "Li", "r²SCAN": 27.0, "HSE06": 25.6, "PBEsol": 31.3}, {"member": "Na", "r²SCAN": 35.3, "HSE06": 32.7, "PBEsol": 43.1}, {"member": "K", "note": "In r²SCAN the guest has moved 0.8 Å off the site of the In that it replaces, so it isn't a plain substitution.", "r²SCAN": 46.0, "HSE06": 40.7, "PBEsol": 53.7}, {"member": "Cu", "r²SCAN": 9.79, "HSE06": 8.08, "PBEsol": 11.7}, {"member": "Ag", "r²SCAN": 16.7, "HSE06": 15.5, "PBEsol": 15.5}, {"member": "Au", "r²SCAN": 29.2, "HSE06": 27.1, "PBEsol": 30.4}], "agreement": {"all methods": {"on_each_member's_sign": {"agree": 6, "disagree": 0}, "on_each_pair's_order": {"agree": 14, "disagree": 1}}, "HSE06 against r²SCAN": {"on_each_member's_sign": {"agree": 6, "disagree": 0}, "on_each_pair's_order": {"agree": 15, "disagree": 0}, "mean_difference": -2.38, "mean_absolute_difference_as_percent_of_the_mean_size": 8.7, "mean_absolute_difference_in_changes_between_members_as_percent_of_their_mean_size": 10.2}, "PBEsol against r²SCAN": {"on_each_member's_sign": {"agree": 6, "disagree": 0}, "on_each_pair's_order": {"agree": 14, "disagree": 1}, "mean_difference": 3.62, "mean_absolute_difference_as_percent_of_the_mean_size": 14.7, "mean_absolute_difference_in_changes_between_members_as_percent_of_their_mean_size": 28.0}}}, {"quantity": "the fall in the conductivity, as a mean over directions, at 300 K with 1e20 defects per cm³, in per cent", "methods_and_checks": ["Each value is from VASP's force constants in that method, our T-matrix for one defect, and phono3py's Boltzmann equation, with our own sum over the three lowest branches. HSE06 and PBEsol take part of their force constants from r²SCAN, so the three aren't independent. Scattering by free carriers is left out, and for dopants that give them the measured added resistivity is typically four times r²SCAN's. For other impurities r²SCAN's is typically off by a factor of 1.6, either way. Both missed our pass mark of 1.5. Defects nearly always lower the conductivity, so the tally of signs says little here."], "members": [{"member": "Li", "r²SCAN": 63.1, "HSE06": 64.3, "PBEsol": 62.1}, {"member": "Na", "r²SCAN": 69.1, "HSE06": 69.6, "PBEsol": 69.3}, {"member": "K", "note": "In r²SCAN the guest has moved 0.8 Å off the site of the In that it replaces, so it isn't a plain substitution.", "r²SCAN": 74.5, "HSE06": 74.0, "PBEsol": 73.8}, {"member": "Cu", "r²SCAN": 38.3, "HSE06": 36.2, "PBEsol": 38.0}, {"member": "Ag", "r²SCAN": 51.5, "HSE06": 52.2, "PBEsol": 44.8}, {"member": "Au", "r²SCAN": 64.9, "HSE06": 65.6, "PBEsol": 61.5}], "agreement": {"margin": 1.0, "all methods": {"on_each_member's_sign": {"agree": 6, "disagree": 0}, "on_each_pair's_order": {"agree": 14, "disagree": 0, "too_close_to_tell": 1}}, "HSE06 against r²SCAN": {"on_each_member's_sign": {"agree": 6, "disagree": 0}, "on_each_pair's_order": {"agree": 15, "disagree": 0}, "mean_difference": 0.0833, "mean_absolute_difference_as_percent_of_the_mean_size": 1.6, "mean_absolute_difference_in_changes_between_members_as_percent_of_their_mean_size": 8.6}, "PBEsol against r²SCAN": {"on_each_member's_sign": {"agree": 6, "disagree": 0}, "on_each_pair's_order": {"agree": 14, "disagree": 0, "too_close_to_tell": 1}, "mean_difference": -1.98, "mean_absolute_difference_as_percent_of_the_mean_size": 3.4, "mean_absolute_difference_in_changes_between_members_as_percent_of_their_mean_size": 18.7}}}, {"quantity": "the guest's mean stiffness against being moved alone, as a change in per cent from that of the atom that it replaces", "methods_and_checks": ["Each value is from VASP's force constants in that method, our T-matrix for one defect, and phono3py's Boltzmann equation, with our own sum over the three lowest branches. HSE06 and PBEsol take part of their force constants from r²SCAN, so the three aren't independent. Scattering by free carriers is left out, and for dopants that give them the measured added resistivity is typically four times r²SCAN's. For other impurities r²SCAN's is typically off by a factor of 1.6, either way. Both missed our pass mark of 1.5."], "members": [{"member": "Li", "r²SCAN": -59.0, "HSE06": -60.0, "PBEsol": -57.0}, {"member": "Na", "r²SCAN": -52.0, "HSE06": -54.0, "PBEsol": -53.0}, {"member": "K", "note": "In r²SCAN the guest has moved 0.8 Å off the site of the In that it replaces, so it isn't a plain substitution.", "r²SCAN": -57.0, "HSE06": -58.0, "PBEsol": -60.0}, {"member": "Cu", "r²SCAN": -46.0, "HSE06": -52.0, "PBEsol": -35.0}, {"member": "Ag", "r²SCAN": -53.0, "HSE06": -53.0, "PBEsol": -42.0}, {"member": "Au", "r²SCAN": -56.0, "HSE06": -57.0, "PBEsol": -43.0}], "agreement": {"margin": 2.0, "all methods": {"on_each_member's_sign": {"agree": 6, "disagree": 0}, "on_each_pair's_order": {"agree": 8, "disagree": 1, "too_close_to_tell": 6}}, "HSE06 against r²SCAN": {"on_each_member's_sign": {"agree": 6, "disagree": 0}, "on_each_pair's_order": {"agree": 10, "disagree": 0, "too_close_to_tell": 5}, "mean_difference": -1.83, "mean_absolute_difference_as_percent_of_the_mean_size": 3.4, "mean_absolute_difference_in_changes_between_members_as_percent_of_their_mean_size": 39.8}, "PBEsol against r²SCAN": {"on_each_member's_sign": {"agree": 6, "disagree": 0}, "on_each_pair's_order": {"agree": 10, "disagree": 1, "too_close_to_tell": 4}, "mean_difference": 5.5, "mean_absolute_difference_as_percent_of_the_mean_size": 12.7, "mean_absolute_difference_in_changes_between_members_as_percent_of_their_mean_size": 150.6}}}]}